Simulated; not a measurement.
{"step": "Al(dmap)Cl* → Al(dmap)* + Cl*", "abbreviations": {"dmap": "1-dimethylamino-2-propoxide, C5H12NO"}, "face": "η₂-CuAl(001)", "about": "Part of a network of reactions for the thermal atomic layer deposition of CuAl on itself. The slab was cut from the crystal at rev-vdW-DF2's lattice (a = 12.064, b = 4.085, c = 6.914 Å), and is 11.3 Å thick, with its lowest 70% of atoms held and Al and Cu outermost. That cell is monoclinic, with β = 124.9°. In rev-vdW-DF2 it had the lowest surface energy of 43 endings of 6 low-index faces that aren't polar, each in its smallest cell, at chemical potentials midway between those of the film's equilibria with its two neighbouring solids. In rev-vdW-DF2's tests of this slab with Cl, CO and an adatom, a finer k-mesh than the energies' moved an energy of adsorption by up to 0.02 eV (1.6%), a wider cell (where the site was the same) by 0.01 eV (1.1%), and more held layers by 0.05 eV (3.6%), where the percentages are of those energies' mean size. The film is taken to be this form of the crystal, though it may grow in another, or be amorphous.", "method": "Plane-wave PAW DFT in our DFT code. rev-vdW-DF2 made the structures and vibrations, from starts that learned potentials proposed, and r²SCAN+rVV10, optB88-vdW and RPBE are single points on those structures. optB88-vdW is close kin to rev-vdW-DF2, so their agreement shows little, and RPBE has no dispersion, so it binds large fragments too weakly. A star marks what is adsorbed. Each fragment is alone in its cell on a clean face, where a film that grows is crowded and rough. Energies are electronic, with no zero-point energy unless they say so. The slab is Al60Cu55, with its lowest 80 atoms held, in a cell of 1.23 nm² by 30 Å, with a dipole correction. Its k-mesh is 2×2 shifted for structures and 3×3 shifted for energies, which are extrapolated from a Gaussian smearing of 0.2 eV. Each energy had a search for lower electronic states. rev-vdW-DF2's also tested for a magnet, and the other methods have spin only where it found one. Wavenumbers are with the slab held still, so by the reduced mass the stretch of a bond to one of its atoms is too low, by up to about half where that atom is much the lighter. Reactants and products are each at their lowest found, and apart, from runs that aren't among those timed here. Atoms count as bonded within 1.22 times the sum of their covalent radii plus 0.1 Å, and hollows of different stacking aren't told apart.", "search": "The learned potential PET-MAD began 18 scans and 40 guesses with the bonds half made, and refined the lowest, which it also tried at 24 other places. Another learned potential climbed from 32 copies of the lowest tops. DFT tried 4 of the lowest paths, and a lower one may exist. Moves between sites and conformers are taken to be faster than the step. One calculator jumped between all these structures, which is the likely cause of any warning on its trajectory's energy.", "known_errors": ["Against 15 barriers of small molecules on Ru, Rh, Ir and NiAl, derived from measurements (three are those of functionals that match molecular beams, one of them RPBE), the mean absolute error was 0.41 eV (46% of the mean size) in rev-vdW-DF2, 0.50 (55%) in r²SCAN+rVV10, 0.35 (39%) in optB88-vdW and 0.16 (18%) in RPBE. On average rev-vdW-DF2 put the 7 from the gas 0.56 eV (77%) too low, the 5 splittings on the surface 0.29 eV (31%) too low and the 3 recombinations 0.28 eV (22%) too high. In rev-vdW-DF2, 29 differences between them of over 0.2 eV (0.87 on average) were 58% off, and 86% had the right sign. So rev-vdW-DF2 missed our pass mark (0.2 eV and 25%, with differences under 50% off and 85% right in sign). RPBE met it. Trends between faces are barely tested. No measured case had a halogen, a precursor or a large ligand, or was on Mo or a silicide.", "In all 26 whole reactions that were checked against tabulated enthalpies (of metal halides, carbonyls and RuO₄), all four methods put the way from the gaseous precursor to the film too far uphill, by a mean 1.6 to 1.9 eV a molecule (47% to 57% of the mean size). Their spread doesn't show this error, and how it's shared among the steps is unknown.", "A random 162 steps were searched again on PET-MAD alone, about three times as hard and from another seed. In rev-vdW-DF2 its top was over 0.1 eV lower (about 14% of a typical barrier) in 24, and that much higher in 11. Only 10 of the lower ones were converged saddles that lead to the products, and those were at most 0.5 eV lower.", "As a test of the program alone, VASP made r²SCAN+rVV10 single points on the same structures for 1099 steps of smaller fragments without spin. Its barriers differed from our DFT code's by a mean 0.004 eV (0.6% of their mean size), and by at most 0.03."], "outcome": "The top is a saddle that was converged on DFT's forces, with a negative curvature along its mode. DFT relaxations from its two sides gave the structures before and after it. Those could stop at 0.05 eV/Å, so either may be a shelf and no true minimum.", "top_above_the_reactants_eV": {"rev-vdW-DF2": 0.42, "r²SCAN+rVV10": 0.47, "optB88-vdW": 0.42, "RPBE": 0.47, "range": "0.05 eV, 11% of their mean size (0.05 eV without RPBE)"}, "reaction_energy_eV": {"rev-vdW-DF2": 0.14, "r²SCAN+rVV10": 0.14, "optB88-vdW": 0.16, "RPBE": 0.0, "range": "0.16 eV, 145% of their mean size (0.02 eV without RPBE)", "signs": "too near zero to tell"}, "rates": {"about": "By transition-state theory, at kT/h over the highest in free energy of the top and the two sides, with no tunnelling, diffusion or count of equivalent paths. Where two fragments meet, a constant is per site, and is to be multiplied by both coverages. The adsorbate's atoms vibrate harmonically on a rigid slab, with imaginary modes and those under 50 cm⁻¹ raised to that, which understates the entropy of what is loosely bound.", "°C": [200, 300, 400], "forward": {"rev-vdW-DF2_zero_point_change_to_the_top_eV": 0.0, "rev-vdW-DF2_prefactor_over_the_top_at_300_°C_per_s": "1.9e+12", "log10_rate_constant_per_s": {"rev-vdW-DF2": [7.8, 8.6, 9.1], "r²SCAN+rVV10": [7.2, 8.1, 8.7], "optB88-vdW": [7.7, 8.5, 9.1], "RPBE": [7.3, 8.2, 8.8], "range": [0.6, 0.5, 0.4], "range_without_RPBE": [0.6, 0.5, 0.4]}}, "backward": {"rev-vdW-DF2_zero_point_change_to_the_top_eV": 0.01, "rev-vdW-DF2_prefactor_over_the_top_at_300_°C_per_s": "1.0e+12", "log10_rate_constant_per_s": {"rev-vdW-DF2": [8.9, 9.5, 9.9], "r²SCAN+rVV10": [8.4, 9.0, 9.5], "optB88-vdW": [9.1, 9.6, 10.0], "RPBE": [6.9, 7.8, 8.4], "range": [2.2, 1.8, 1.6], "range_without_RPBE": [0.7, 0.6, 0.5]}}}, "in_rev-vdW-DF2": {"apart": {"Al(dmap)Cl*": "Al to 2 Al; O to 1 Al; Cl to 1 Al", "Al(dmap)*": "Al to 3 Al and 2 Cu; O to 1 Al", "Cl*": "Cl to 1 Al"}, "along_the_path": {"before": {"eV_against_the_top_on_the_structures_mesh": -0.11, "parting_Al1–Cl21_Å": 2.39, "bonded": "Al to 3 Al and 2 Cu; O to 1 Al; Cl to 1 Al"}, "top": {"eV_against_the_top_on_the_structures_mesh": 0.0, "parting_Al1–Cl21_Å": 3.42, "bonded": "Al to 3 Al and 2 Cu; O to 1 Al; Cl to 1 Al"}, "after": {"eV_against_the_top_on_the_structures_mesh": -0.48, "parting_Al1–Cl21_Å": 4.7, "bonded": "Al to 3 Al and 2 Cu; O to 1 Al; Cl to 1 Al"}}, "at_the_top": {"bonds_to_the_slab_Å": {"Al1–Cu(s)": [2.44, 2.76], "Al1–Al(s)": [2.5, 2.79, 3.04], "O8–Al(s)": [1.89], "Cl21–Al(s)": [2.35]}, "own_bonds_Å": {"C2–C6": 1.52, "Al1–O8": 1.84, "C6–O8": 1.44, "C6–C9": 1.54, "Al1–N12": 2.06, "C9–N12": 1.5, "N12–C13": 1.49, "N12–C17": 1.49}, "bader_charge_e": "not given, as its basins were doubtful", "work_function_eV": {"clean": 4.09, "with_it": 2.77}, "d_band_centre_of_the_bonded_atoms_when_clean_eV": -3.59, "largest_move_of_a_slab_atom_Å": 0.34, "wavenumbers_cm-1": "23 40 68 74 96 116 142 144 166 185 199 221 246 254 271 302 323 371 391 427 461 494 562 666 791 836 899 920 967 994 1038 1070 1080 1100 1164 1170 1224 1267 1305 1332 1350 1367 1391 1411 1421 1425 1430 1441 1446 1452 1458 2912 2922 2925 2934 2939 3000 3009 3016 3020 3030 3044 3066", "structure_Å": "Al1 0.00 0.00 1.57; C2 0.62 3.23 3.43; H3 -0.47 3.13 3.27; H4 0.97 4.03 2.75; H5 0.80 3.56 4.46; C6 1.37 1.94 3.14; H7 2.45 2.13 3.20; O8 1.09 1.47 1.81; C9 1.07 0.77 4.10; H10 0.86 1.13 5.12; H11 1.95 0.12 4.12; N12 -0.07 -0.09 3.63; C13 -1.39 0.43 4.08; H14 -1.42 0.45 5.18; H15 -1.55 1.44 3.69; H16 -2.18 -0.22 3.69; C17 0.09 -1.48 4.12; H18 -0.73 -2.10 3.72; H19 1.05 -1.88 3.77; H20 0.05 -1.50 5.23; Cl21 3.18 -1.10 2.18; Cu(s) 0.39 0.12 -1.16; Al(s) 1.57 2.15 0.11; Cu(s) -0.67 -1.80 0.06; Al(s) 1.90 -1.59 0.28; Al(s) -1.96 0.58 0.13"}}, "doubts": ["Some of these results are doubtful; see the notes after them."], "notes_on_the_results": {"doubts": ["On a rigid slab the saddle has no imaginary mode, so its lowest one is left out of the rates."]}, "run_times": ["a search for a fragment's poses with the learned potential PET-MAD (136 atoms): 1,044 s on 16 vCPUs (AMD EPYC).", "a search for a step's saddles with the learned potential PET-MAD (136 atoms): 1,106 s on 16 vCPUs (Intel Xeon).", "rev-vdW-DF2 search for a saddle and its ends in our DFT code, with the learned potential PET-MAD choosing the steps, 2 runs (136 atoms): 671 to 3,195 s each on 16 vCPUs (AMD EPYC, Intel Xeon).", "rev-vdW-DF2 relaxation of a slab in our DFT code (115 atoms): 109 s on 16 vCPUs (Intel Xeon).", "rev-vdW-DF2 single point on a slab in our DFT code, with a search for lower electronic states, 3 runs (115 to 136 atoms): 36 to 1,013 s each on 16 vCPUs (AMD EPYC, Intel Xeon).", "r²SCAN+rVV10 single point on a slab in our DFT code, with a search for lower electronic states, 2 runs (115 to 136 atoms): 228 to 318 s each on 16 vCPUs (AMD EPYC).", "optB88-vdW single point on a slab in our DFT code, with a search for lower electronic states, 2 runs (115 to 136 atoms): 135 to 160 s each on 16 vCPUs (Intel Xeon).", "RPBE single point on a slab in our DFT code, with a search for lower electronic states, 2 runs (115 to 136 atoms): 65 to 85 s each on 16 vCPUs (AMD EPYC, Intel Xeon).", "searches for saddles and their ends with a learned potential, and not DFT (136 atoms): 22 s on one shared H100.", "rev-vdW-DF2 force constants of an adsorbate by finite differences in our DFT code, 4 runs (136 atoms): 1,171 to 4,307 s each on 16 vCPUs (AMD EPYC, Intel Xeon)."]}